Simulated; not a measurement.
{"formula": "Cs3Pb2Cl4F3", "space_group": "Imm2", "property": "electric field gradients and quadrupole couplings", "method": {"name": "r²SCAN+rVV10", "program": "dft", "known_error": "In our tests on 74 crystals, 83 quadrupole couplings of various elements lay typically 10% from the measured ones, and within 25% four times in five, though small ones can be far off."}, "notes": ["The gradients are for atoms at rest. Vzz is the tensor's principal value of largest size. A coupling is the size of eQVzz/h, for the isotope's tabulated quadrupole moment Q (Stone, IAEA, INDC(NDS)-0833, 2021). A site's number counts its element's sites in the structure's order.", "Spin–orbit coupling is left out, which can move the gradients at and beside Pb. In our tests it moved some heavy elements' by next to nothing, and Bi's in Bi₂Se₃ by over half.", "We haven't compared a gradient at Pb with measurement, so the known error doesn't cover it.", "The remaining notes are on the crystal's structure and ground state.", "Without spin–orbit coupling, the gap in r²SCAN+rVV10 of a halide of Tl or Pb is typically about 10% too narrow.", "With spin–orbit coupling a gap in r²SCAN+rVV10 is usually too narrow, so it needn't be nearer the real one than the gap without."], "values": {"sites": {"Cs1": {"Vzz_1e21_V_per_m2": 5.94, "asymmetry": 0.78, "isotope": "133Cs", "quadrupole_coupling_size_MHz": 0.493, "highest_NQR_line_MHz": 0.099}, "Cs2": {"Vzz_1e21_V_per_m2": -3.57, "asymmetry": 0.37, "isotope": "133Cs", "quadrupole_coupling_size_MHz": 0.296, "highest_NQR_line_MHz": 0.063}, "Pb": {"Vzz_1e21_V_per_m2": 4.56, "asymmetry": 0.0}, "Cl1": {"Vzz_1e21_V_per_m2": 3.09, "asymmetry": 0.31, "Vzz_axis": "towards a neighbouring Pb", "isotope": "35Cl", "quadrupole_coupling_size_MHz": 6.1, "highest_NQR_line_MHz": 3.1}, "Cl2": {"Vzz_1e21_V_per_m2": 6.73, "asymmetry": 0.1, "Vzz_axis": "along c (towards a neighbouring Pb)", "isotope": "35Cl", "quadrupole_coupling_size_MHz": 13.3, "highest_NQR_line_MHz": 6.66}, "F1": {"Vzz_1e21_V_per_m2": 5.55, "asymmetry": 0.12}, "F2": {"Vzz_1e21_V_per_m2": 5.37, "asymmetry": 0.08}}}, "structure": {"cell": {"a": 4.717, "b": 27.496, "c": 5.755}, "sites": [["Cs", "2a", 0, 0, 0], ["Cs", "4d", 0, 0.1832, 0.0531], ["Pb", "4d", 0, 0.413, 0.0963], ["Cl", "4d", 0, 0.3069, 0.0757], ["Cl", "4d", 0, 0.4091, 0.5889], ["F", "2b", 0, 0.5, 0.152], ["F", "4d", 0, 0.0856, 0.6671]], "relaxed_in": "r²SCAN+rVV10", "starting_structure": "a calculated one from the Alexandria database"}, "ground_state": {"method": "r²SCAN+rVV10", "program": "dft", "energy_above_hull_meV_per_atom": 71, "magnetic_order": "none"}, "notes_on_the_results": {"notes": ["By Löwdin's projections, Cl1's p orbital along the axis of Vzz holds 1.78 electrons, and the two across it 1.87 each on average; Cl2's p orbital along the axis of Vzz holds 1.72 electrons, and the two across it 1.85 each on average. These counts move charge from anions to cations, so they compare only between sites with like neighbours, and to about 0.03 electron. In our tests an imbalance of under 0.2 electron followed the gradient poorly."]}, "run_times": {"this_property": ["r²SCAN+rVV10 single point with electric field gradients (12 atoms, 100 k-points): 75 s on 4 vCPUs (Intel Xeon).", "r²SCAN+rVV10 single point (12 atoms, 100 k-points): 70 s on 4 vCPUs (Intel Xeon).", "Together these used 9.7 vCPU-minutes."]}}